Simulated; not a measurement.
{"material": "amorphous In₄₇Zn₃₀W₁₄Sn₉ oxide", "family": "amorphous oxide semiconductors", "design": {"base": "In", "second": "Sn", "second_percent": 9, "third": "W", "third_percent": 14, "fourth": "Zn", "fourth_percent": 30}, "nominal_atomic_percent": {"In": 18.04, "O": 61.61, "Sn": 3.45, "W": 5.37, "Zn": 11.52}, "method": "One cell of this glass, which learned potentials quenched from the melt and DFT then relaxed. One cell's values scatter about the glass's. Springs kept the hot anions from pairing. So fast a quench leaves more disorder than a real glass has, and the composition may really crystallise or unmix. VASP then calculated the cells in r²SCAN+rVV10 at one k-point, without spin. A cell counts as relaxed if no force is over 0.15 eV/Å. A learned potential proposes how the ions follow a strain or a field, and directions in which it slides are pinned. That can leave one cell's modulus a fifth too high. The moduli are Voigt's averages, an upper bound. Neighbours are counted within 1.32 times the cation's usual distance to its three nearest anions, and their means are over the cations. The mean bond length averages each kind of bond's median. The formation energy is from the elements' crystals and molecules, whose runs had their own cutoff and k-meshes, with no correction. The electrons' responses are plain r²SCAN's. The spectrum is of independent electrons on a finer mesh, with the empty bands raised by HSE06's shift. Tauc's line is fitted where α is 30,000 to 200,000 per cm, and no gap is given where it ends well below the cells' lowest transitions. The index is at 633 nm, from ε∞ in a finite field, with that spectrum's dispersion.", "check_against_measurements": {"summary": "Against measurements on dense films and bulk glasses of oxides and oxynitrides, this method's mean error, and its root-mean-square error in a change, were: density 1% low and 5% (45 cases); Young's modulus 18% low and 21% (29 cases); index 1% high and 3% (34 cases); dielectric constant κ 3% low and 37% (76 cases); Tauc gap 13% low and 23% (31 cases, and 1 with no value). Over amorphous materials of all sorts, they were 1% high and 2% for 50 bond lengths, and 1% high and 13% for 53 coordination numbers. No formation energy or thermal conductivity was compared.", "properties": {"density": {"bar": "met", "least_change_taken_as_resolved": "12%"}, "Young's modulus": {"bar": "missed, with an error in a change of 21% (23% among films), against a bar of 11% and 64% for predicting no change", "least_change_taken_as_resolved": "26%"}, "refractive index": {"bar": "missed, with an error in a change of 4.1% among films, against a bar of 3.5% and 19% for predicting no change", "least_change_taken_as_resolved": "7%"}, "dielectric constant κ": {"bar": "missed, with an error in a change of 37% (45% among films), against a bar of 15% and 90% for predicting no change", "least_change_taken_as_resolved": "57%"}, "mean bond length": {"bar": "missed, with an error in a change of 2.7% among films, against a bar of 2% and 22% for predicting no change", "least_change_taken_as_resolved": "4%"}, "mean coordination number": {"bar": "missed, with an error in a change of 13% (15% among films), against a bar of 10% and 69% for predicting no change", "least_change_taken_as_resolved": "17%"}}}, "atoms_in_the_cell": {"In": 18, "O": 61, "Sn": 4, "W": 5, "Zn": 11}, "density_g_per_cm3": 6.799, "youngs_modulus_gpa": 87.567, "mean_coordination": 5.447, "mean_bond_length_angstrom": 2.082, "formation_energy_ev_per_atom": -1.838, "bulk_modulus_gpa": 108.738, "shear_modulus_gpa": 32.057, "failures": [], "structure_from_the_learned_potential": {"cubic_cell_side_angstrom": 10.828, "positions_angstrom": {"In": [[7.509, 4.411, 1.574], [6.385, 1.185, 4.193], [4.784, 2.712, 1.363], [3.173, 10.718, 9.293], [2.281, 4.662, 2.112], [1.597, 5.36, 9.75], [4.501, 3.477, 6.73], [1.922, 7.853, 0.463], [8.941, 6.396, 4.89], [0.446, 9.006, 8.081], [10.121, 1.11, 8.748], [5.987, 8.398, 4.948], [9.318, 7.983, 10.315], [8.771, 9.575, 5.92], [4.162, 10.469, 1.611], [4.879, 5.465, 10.084], [8.486, 3.079, 6.372], [9.787, 1.241, 3.376]], "O": [[5.127, 10.182, 8.877], [0.962, 3.53, 10.72], [1.395, 0.989, 9.369], [4.474, 8.354, 6.348], [8.75, 2.521, 1.876], [3.148, 2.925, 2.739], [8.299, 1.879, 4.726], [6.294, 3.545, 10.665], [0.185, 3.982, 2.365], [2.48, 9.196, 8.015], [6.876, 10.289, 5.277], [10.251, 9.956, 9.804], [10.222, 10.598, 7.097], [3.508, 6.954, 1.769], [5.902, 7.364, 8.967], [10.558, 2.499, 7.004], [0.658, 9.131, 1.872], [4.734, 1.952, 5.133], [6.03, 3.603, 2.763], [10.405, 10.147, 4.31], [2.607, 9.765, 0.27], [5.286, 2.241, 8.341], [6.412, 4.177, 5.981], [0.062, 4.921, 8.41], [3.568, 4.248, 0.353], [1.15, 6.021, 0.983], [2.185, 6.421, 6.685], [0.23, 1.329, 1.372], [8.777, 5.127, 6.561], [8.013, 1.623, 7.919], [1.919, 8.455, 4.882], [9.399, 2.533, 10.084], [7.17, 7.104, 6.112], [2.559, 3.813, 8.39], [0.716, 1.864, 4.312], [7.577, 9.213, 10.617], [6.937, 0.958, 10.295], [2.953, 0.123, 3.227], [6.12, 6.178, 0.891], [0.452, 7.467, 9.615], [8.289, 5.172, 3.39], [5.203, 8.764, 0.578], [0.296, 5.203, 5.524], [5.74, 6.646, 3.536], [2.513, 5.833, 3.913], [5.833, 0.859, 2.142], [10.729, 7.012, 3.77], [2.661, 3.463, 5.717], [8.326, 8.297, 4.209], [5.051, 5.195, 8.004], [7.584, 4.023, 8.528], [10.277, 7.907, 6.517], [2.42, 0.545, 5.997], [8.494, 6.531, 8.938], [3.834, 1.307, 0.056], [9.188, 7.458, 1.456], [3.188, 6.746, 9.666], [5.141, 9.007, 3.048], [7.619, 9.299, 7.887], [9.29, 4.761, 0.549], [8.786, 10.538, 2.252]], "Sn": [[2.8, 1.819, 4.394], [6.952, 5.731, 7.491], [9.684, 8.827, 2.826], [1.133, 3.957, 6.92]], "W": [[6.831, 2.345, 9.198], [6.466, 9.05, 9.185], [5.191, 7.457, 1.926], [1.449, 6.68, 5.023], [10.351, 2.954, 0.956]], "Zn": [[1.464, 9.849, 3.581], [10.192, 5.86, 2.059], [0.717, 10.577, 0.366], [7.417, 0.16, 1.113], [3.585, 7.392, 7.798], [2.518, 2.564, 9.983], [6.405, 4.87, 4.173], [0.504, 0.837, 5.941], [3.188, 9.682, 6.114], [9.972, 6.404, 7.611], [9.205, 4.612, 9.466]]}}, "structure_relaxed_by_dft": {"cubic_cell_side_angstrom": 10.799, "positions_angstrom": {"In": [[7.48, 4.361, 1.585], [6.371, 1.222, 4.165], [4.766, 2.688, 1.371], [3.167, 10.7, 9.248], [2.276, 4.677, 2.118], [1.588, 5.356, 9.705], [4.478, 3.477, 6.722], [1.924, 7.827, 0.468], [8.924, 6.371, 4.895], [0.455, 8.979, 8.052], [10.093, 1.116, 8.715], [5.979, 8.391, 4.923], [9.302, 7.975, 10.301], [8.737, 9.563, 5.901], [4.162, 10.427, 1.592], [4.86, 5.418, 10.051], [8.474, 3.082, 6.322], [9.78, 1.241, 3.356]], "O": [[5.115, 10.152, 8.846], [0.918, 3.523, 10.641], [1.387, 0.998, 9.331], [4.478, 8.31, 6.332], [8.713, 2.486, 1.847], [3.147, 2.942, 2.741], [8.291, 1.88, 4.691], [6.242, 3.509, 10.684], [0.187, 3.948, 2.358], [2.481, 9.167, 7.99], [6.854, 10.287, 5.257], [10.222, 9.93, 9.775], [10.188, 10.565, 7.081], [3.498, 6.906, 1.755], [5.907, 7.327, 8.949], [10.534, 2.492, 6.975], [0.671, 9.101, 1.87], [4.722, 1.952, 5.137], [6.028, 3.529, 2.811], [10.394, 10.117, 4.309], [2.609, 9.731, 0.249], [5.25, 2.24, 8.331], [6.398, 4.161, 5.986], [0.052, 4.899, 8.383], [3.525, 4.217, 0.343], [1.125, 6.0, 0.976], [2.133, 6.383, 6.701], [0.244, 1.322, 1.361], [8.741, 5.114, 6.582], [7.982, 1.66, 7.867], [1.933, 8.443, 4.879], [9.329, 2.514, 10.048], [7.151, 7.092, 6.093], [2.558, 3.807, 8.355], [0.73, 1.863, 4.298], [7.561, 9.198, 10.612], [6.92, 0.942, 10.254], [2.966, 0.138, 3.21], [6.113, 6.117, 0.891], [0.458, 7.444, 9.582], [8.276, 5.161, 3.377], [5.189, 8.713, 0.555], [0.254, 5.191, 5.491], [5.722, 6.616, 3.531], [2.505, 5.828, 3.925], [5.822, 0.846, 2.124], [10.706, 7.006, 3.757], [2.652, 3.474, 5.683], [8.297, 8.274, 4.199], [4.988, 5.222, 7.955], [7.497, 4.062, 8.586], [10.272, 7.876, 6.466], [2.427, 0.545, 5.99], [8.481, 6.545, 8.92], [3.824, 1.298, 0.047], [9.145, 7.443, 1.463], [3.186, 6.726, 9.654], [5.144, 8.971, 3.021], [7.628, 9.277, 7.874], [9.253, 4.742, 0.549], [8.787, 10.509, 2.241]], "Sn": [[2.803, 1.824, 4.387], [6.919, 5.743, 7.493], [9.668, 8.8, 2.83], [1.124, 3.961, 6.881]], "W": [[6.811, 2.346, 9.172], [6.458, 9.026, 9.169], [5.19, 7.412, 1.908], [1.424, 6.683, 5.022], [10.324, 2.944, 0.935]], "Zn": [[1.479, 9.834, 3.571], [10.138, 5.831, 2.065], [0.728, 10.546, 0.357], [7.416, 0.167, 1.105], [3.598, 7.336, 7.773], [2.529, 2.574, 9.953], [6.367, 4.852, 4.182], [0.509, 0.822, 5.923], [3.195, 9.649, 6.117], [9.956, 6.402, 7.601], [9.173, 4.609, 9.436]]}}, "run_times": ["melt and quench on the learned potential PET-MAD-S 1.6 (with VASP's single points, to correct its pressure), 6 runs (98 to 102 atoms): 3,384 to 6,146 s each on 16 vCPUs (AMD EPYC).", "r²SCAN+rVV10 relaxation in VASP, 6 runs (98 to 102 atoms): 775 to 19,244 s each on 16 vCPUs (AMD EPYC, Intel Xeon).", "r²SCAN response to a field in VASP, 3 runs (99 to 101 atoms): 2,059 to 3,887 s each on 16 vCPUs (AMD EPYC, Intel Xeon).", "r²SCAN+rVV10 force constants in VASP, 3 runs (99 to 101 atoms): 1,683 to 2,576 s each on 16 vCPUs (AMD EPYC, Intel Xeon).", "r²SCAN+rVV10 elastic constants in VASP, 5 runs (98 to 101 atoms): 2,847 to 6,092 s each on 16 vCPUs (AMD EPYC).", "HSE06 levels in VASP, 3 runs (99 to 101 atoms): 340 to 360 s each on 16 vCPUs (AMD EPYC).", "r²SCAN optical spectrum in VASP, 3 runs (99 to 101 atoms): 1,833 to 3,027 s each on 16 vCPUs (AMD EPYC, Intel Xeon)."]}